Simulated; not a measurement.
{"formula": "AgCuS", "space_group": "Cmcm", "property": "infrared spectrum", "method": {"name": "r²SCAN, from the harmonic vibrations at Γ and the Born charges", "program": "dft", "known_error": "In our tests of r²SCAN on 200 measured infrared and Raman lines of 41 crystals, half of the frequencies were within 1.6% and nine in ten within 7%, soft ones worst, but no intensity was compared with a measurement."}, "notes": ["By symmetry, the optical modes are 2Ag + 2B1g + 2B3g, seen in Raman spectra alone; 3B1u + 3B2u + 2B3u, seen in infrared spectra alone; and Au, seen in neither.", "Only a few kinds of bond are examined in naming a mode's motion, so it may also stretch others.", "The lines are at their harmonic, transverse frequencies. Stability away from Γ wasn't calculated. Intensities are areas, averaged over directions and for a mole of the formula as it's written. A relative one has the largest as 100, and is null where symmetry forbids the line. Brackets give the direction of the field that is absorbed. Only the main shares of the kinetic energy are given.", "The remaining notes are on the crystal's structure and ground state.", "r²SCAN puts Cu's and Ag's filled d levels too high, so such a compound's gap is typically 0.6 to 1.1 eV too narrow, and can close."], "structure": {"cell": {"a": 3.93, "b": 6.766, "c": 8.273}, "sites": [["Ag", "4a", 0, 0, 0], ["Cu", "4c", 0, 0.4709, 0.25], ["S", "4c", 0, 0.8071, 0.25]], "relaxed_in": "r²SCAN", "starting_structure": "a measured one from the Crystallography Open Database"}, "values": {"infrared_active_lines": 8, "strongest_line_cm-1": 288, "its_intensity_km_per_mol": 153, "total_intensity_km_per_mol": 318, "highest_polar_longitudinal_frequency_cm-1": 311, "lines": [{"frequency_cm-1": 34, "symmetry": "B1u (∥ c)", "relative_intensity": 2, "raman_active": false, "kinetic_energy": "Ag 96%"}, {"frequency_cm-1": 50, "symmetry": "Au", "relative_intensity": null, "raman_active": false, "kinetic_energy": "Ag 100%"}, {"frequency_cm-1": 53, "symmetry": "B1g", "relative_intensity": null, "raman_active": true, "kinetic_energy": "Cu 64%, S 36%"}, {"frequency_cm-1": 65, "symmetry": "B2u (∥ b)", "relative_intensity": 3, "raman_active": false, "kinetic_energy": "Ag 62%, Cu 30%"}, {"frequency_cm-1": 66, "symmetry": "B3u (∥ a)", "relative_intensity": 4, "raman_active": false, "kinetic_energy": "Ag 47%, Cu 32%, S 21%"}, {"frequency_cm-1": 73, "symmetry": "Ag", "relative_intensity": null, "raman_active": true, "kinetic_energy": "Cu 81%, S 19%"}, {"frequency_cm-1": 91, "symmetry": "B3g", "relative_intensity": null, "raman_active": true, "kinetic_energy": "Cu 100%"}, {"frequency_cm-1": 115, "symmetry": "B1u (∥ c)", "relative_intensity": 0, "raman_active": false, "kinetic_energy": "Cu 67%, Ag 26%"}, {"frequency_cm-1": 155, "symmetry": "B2u (∥ b)", "relative_intensity": 10, "raman_active": false, "kinetic_energy": "Ag 71%, Cu 26%"}, {"frequency_cm-1": 263, "symmetry": "B1g", "relative_intensity": null, "raman_active": true, "kinetic_energy": "S 64%, Cu 36%", "motion": "stretches Cu–S"}, {"frequency_cm-1": 265, "symmetry": "B3u (∥ a)", "relative_intensity": 59, "raman_active": false, "kinetic_energy": "S 63%, Cu 37%", "motion": "stretches Cu–S"}, {"frequency_cm-1": 270, "symmetry": "Ag", "relative_intensity": null, "raman_active": true, "kinetic_energy": "S 81%, Cu 19%", "motion": "stretches Cu–S"}, {"frequency_cm-1": 271, "symmetry": "B3g", "relative_intensity": null, "raman_active": true, "kinetic_energy": "S 100%"}, {"frequency_cm-1": 288, "symmetry": "B2u (∥ b)", "relative_intensity": 100, "raman_active": false, "kinetic_energy": "S 74%", "motion": "stretches Cu–S"}, {"frequency_cm-1": 303, "symmetry": "B1u (∥ c)", "relative_intensity": 29, "raman_active": false, "kinetic_energy": "S 74%, Ag 26%"}]}, "ground_state": {"method": "r²SCAN", "program": "dft", "energy_above_hull_meV_per_atom": 17, "magnetic_order": "none"}, "notes_on_the_results": {"notes": ["The Born charges, as means over directions and each element's atoms, are 0.79 for Ag, 0.83 for Cu and −1.61 for S. A line's dipole needn't follow from the mean Born charges, since their principal values run from 0.49 to 1.08 for Ag, from 0.05 to 1.34 for Cu and from −2.14 to −1.11 for S."]}, "run_times": {"this_property": ["r²SCAN DFPT Γ-point phonons, permittivity and Born charges with their ground state (6 atoms, 384 k-points, further k-points of its own for the field's response): 56 s on 16 vCPUs (AMD EPYC)."]}}